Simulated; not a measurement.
{"formula": "NiWO4", "space_group": "P2/c", "property": "the optical frequencies, with the atoms that move in each", "method": {"name": "lattice dynamics at Γ, starting from the crystal as relaxed in r²SCAN", "program": "our DFT code", "run_in": "r²SCAN", "as_run": ["Our DFT code calculated the vibrations at Γ from displacements in r²SCAN, for the relaxed crystal, in its magnetic order."], "in_general": "The harmonic frequencies at the zone centre of the primitive cell are calculated in the ground state's own method and magnetic order, for a metal or an insulator. They leave out the longitudinal shift, anharmonicity and the rest of the zone, so they can't show that a crystal is stable. Against 15 or more crystals' measurements, r²SCAN's and HSE06's highest frequency was typically 2 or 3% off, more if soft. Our DFT code gives the force constants, or VASP the forces on displaced atoms, from which our own scripts take them. The scripts impose the crystal's symmetry and the acoustic sum rule, and find the modes."}, "notes": ["Our DFT code calculated the vibrations at Γ from displacements in r²SCAN, for the relaxed crystal, in its magnetic order."], "values": {"lowest_optical_vibration_at_Γ_in_cm⁻¹": 97, "highest_vibration_at_Γ_without_the_longitudinal_shift_in_cm⁻¹": 874}, "structure": {"cell": {"a": 4.583, "b": 5.661, "c": 4.903, "beta": 89.84}, "sites": [["Ni", "2e", 0, 0.1565, 0.25], ["W", "2f", 0.5, 0.6802, 0.25], ["O", "4g", 0.241, 0.1219, 0.5953], ["O", "4g", 0.2792, 0.3911, 0.0691]], "relaxed_in": "r²SCAN", "starting_structure": "a measured one from the Crystallography Open Database"}, "notes_on_the_results": {"notes": ["Optical vibrations at Γ in cm⁻¹, each with the element that has the largest share of its kinetic energy: 97 (88% W), 150 (69% W), 175 (45% Ni), 184 (48% Ni), 203 (68% Ni), 220 (53% Ni), 222 (71% O), 227 (77% Ni), 230 (74% Ni), 261 (67% O), 279 (85% O), 295 (44% Ni), 312 (67% O), 316 (98% O), 332 (86% O), 333 (92% O), 350 (98% O), 370 (98% O), 386 (91% O), 425 (98% O), 448 (99% O), 454 (97% O), 500 (97% O), 505 (99% O), 546 (99% O), 550 (89% O), 660 (97% O), 670 (97% O), 696 (97% O), 731 (91% O), 764 (93% O), 848 (99% O), 874 (97% O). In a polar crystal these are the transverse frequencies.", "Each element's frequency in cm⁻¹, if one of its atoms moved in every primitive cell, all in step, with the other atoms held, as a root mean square over sites and directions: Ni 224, W 244 and O 517. The root mean square of all the frequencies at Γ, with the three acoustic ones as zero, is 443 cm⁻¹."]}, "run_times": {"this_calculation": ["Our DFT code, r²SCAN finite-difference Γ-point phonons with their ground state (24 atoms, 75 k-points, spin-polarised): 40 min on 16 vCPUs (AMD EPYC)."]}}